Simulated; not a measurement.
{"series": "A molecule breaks one of a surface atom's bonds (the proton's relay: none; the surface: β-Si₃N₄(0001) with 6.0 NH₂ and 6.0 NH per nm²; the site: 1; the bond: to *N (a back bond); the atom's end groups: F₂; the atom's bonds to the solid: 2; the earlier steps: 1 × HF; the reacting element: Sn)", "what_changes": "the etchant", "about": "These values are gathered from the members' own records, and the series may have further members that aren't given here. A pair of members is compared in the methods that have both. The methods disagree on it if two put it in opposite orders, each by more than any stated margin, and it's otherwise too close to tell if one is within that margin. Signs are counted likewise. A percentage is null where the mean size is within the margin. Agreement between methods doesn't show that they're right.", "quantities": [{"quantity": "the barrier from the lowest earlier minimum on the surface to the saddle, in eV"}, {"quantity": "the largest rise on the whole way from the reactants to the products, any desorption included, in eV"}, {"quantity": "the saddle's energy from the gas, in eV"}, {"quantity": "the adsorption energy, in eV", "methods_and_checks": [{"for": ["HCl"], "about": "Plane-wave PAW DFT on slabs in VASP 6.6.1, with no zero-point terms. A learned potential proposed the structures, r²SCAN+rVV10 converged them, and any other method is a single point on those. Where 17 saddles from the same search were set against experiments, mostly for small molecules on silicon and metals, r²SCAN+rVV10's energy from the gas was off by 0.38 eV on average (70% of their mean size), and too low in 16. Against seven measured activation energies of eliminations from silanes, halodisilanes and germanes in the gas, r²SCAN+rVV10 with zero-point terms was off by 0.18 eV on average (8%), and missed our mark on the changes between like reactions (0.28 eV off, or about 100% of their mean size). On those molecules ωB97M-V (7%) and CCSD(T) (5%) met our marks. The highest step of one atom's removal didn't predict the measured activation energies of eight whole etches of Si and SiO₂, and missed our mark. Three of those, all by halogens or their atoms, had a stage for which no path to a stable product was found, and the other five were off by 0.8 eV on average (about 80%). These checks, and any counts of repeated searches, are from calculations in our DFT code, another code. The quickest 26 of 28 steps that were searched afresh in both codes had the same sort of outcome, though in one a search found only a part of the path. Their r²SCAN+rVV10 barriers and other energies differed by a mean 0.018 eV (under 2%), and by at most 0.05 eV but for two reaction energies (0.13 and 0.28 eV), whose searches probably found different products. The other 2 weren't compared. RPBE has no dispersion term, so can put a state that dispersion binds, as it does a large adsorbed molecule, far too high. The methods' agreement is therefore also counted without it. A value “on a cluster” is a hybrid's on the slab, corrected to the named method on a cluster that is cut from it, and so isn't independent of that hybrid's."}, {"for": ["HF", "H₂O"], "about": "Plane-wave PAW DFT on slabs in VASP 6.6.1, with no zero-point terms. A learned potential proposed the structures, r²SCAN+rVV10 converged them, and any other method is a single point on those. Where 17 saddles from the same search were set against experiments, mostly for small molecules on silicon and metals, r²SCAN+rVV10's energy from the gas was off by 0.38 eV on average (70% of their mean size), and too low in 16. Against seven measured activation energies of eliminations from silanes, halodisilanes and germanes in the gas, r²SCAN+rVV10 with zero-point terms was off by 0.18 eV on average (8%), and missed our mark on the changes between like reactions (0.28 eV off, or about 100% of their mean size). On those molecules ωB97M-V (7%) and CCSD(T) (5%) met our marks. The highest step of one atom's removal didn't predict the measured activation energies of eight whole etches of Si and SiO₂, and missed our mark. Three of those, all by halogens or their atoms, had a stage for which no path to a stable product was found, and the other five were off by 0.8 eV on average (about 80%). These checks, and any counts of repeated searches, are from calculations in our DFT code, another code. The quickest 26 of 28 steps that were searched afresh in both codes had the same sort of outcome, though in one a search found only a part of the path. Their r²SCAN+rVV10 barriers and other energies differed by a mean 0.018 eV (under 2%), and by at most 0.05 eV but for two reaction energies (0.13 and 0.28 eV), whose searches probably found different products. The other 2 weren't compared. RPBE has no dispersion term, so can put a state that dispersion binds, as it does a large adsorbed molecule, far too high. The methods' agreement is therefore also counted without it."}], "members": [{"member": "HCl", "note": "Its own record lists a doubt. In its adsorbed complex a proton is shared or has passed to a base.", "r²SCAN+rVV10": -1.19, "HSE06-D3(BJ)": -1.19, "rev-vdW-DF2": -1.08, "RPBE": -0.5, "ωB97M-V on a cluster": -1.08}, {"member": "HF", "note": "Its own record lists a doubt. The bond may stay as a dative one, so this is an addition across it.", "r²SCAN+rVV10": -0.87, "HSE06-D3(BJ)": -0.75, "rev-vdW-DF2": -0.81, "RPBE": -0.45}, {"member": "H₂O", "note": "Its own record lists a doubt.", "r²SCAN+rVV10": -0.68, "HSE06-D3(BJ)": -0.6, "rev-vdW-DF2": -0.58, "RPBE": -0.22}], "agreement": {"margin": 0.03, "all methods but RPBE and ωB97M-V on a cluster": {"on_each_member's_sign": {"agree": 3, "disagree": 0}, "on_each_pair's_order": {"agree": 3, "disagree": 0}}, "all methods": {"on_each_member's_sign": {"agree": 3, "disagree": 0}, "on_each_pair's_order": {"agree": 3, "disagree": 0}}, "HSE06-D3(BJ) against r²SCAN+rVV10": {"on_each_member's_sign": {"agree": 3, "disagree": 0}, "on_each_pair's_order": {"agree": 3, "disagree": 0}, "mean_difference": 0.0667, "mean_absolute_difference_as_percent_of_the_mean_size": 7.3, "mean_absolute_difference_in_changes_between_members_as_percent_of_their_mean_size": 23.5}, "rev-vdW-DF2 against r²SCAN+rVV10": {"on_each_member's_sign": {"agree": 3, "disagree": 0}, "on_each_pair's_order": {"agree": 3, "disagree": 0}, "mean_difference": 0.09, "mean_absolute_difference_as_percent_of_the_mean_size": 9.9, "mean_absolute_difference_in_changes_between_members_as_percent_of_their_mean_size": 9.8}, "RPBE against r²SCAN+rVV10": {"on_each_member's_sign": {"agree": 3, "disagree": 0}, "on_each_pair's_order": {"agree": 3, "disagree": 0}, "mean_difference": 0.523, "mean_absolute_difference_as_percent_of_the_mean_size": 57.3, "mean_absolute_difference_in_changes_between_members_as_percent_of_their_mean_size": 52.9}}}, {"quantity": "the reaction energy, in eV", "methods_and_checks": [{"for": ["HCl"], "about": "Plane-wave PAW DFT on slabs in VASP 6.6.1, with no zero-point terms. A learned potential proposed the structures, r²SCAN+rVV10 converged them, and any other method is a single point on those. Where 17 saddles from the same search were set against experiments, mostly for small molecules on silicon and metals, r²SCAN+rVV10's energy from the gas was off by 0.38 eV on average (70% of their mean size), and too low in 16. Against seven measured activation energies of eliminations from silanes, halodisilanes and germanes in the gas, r²SCAN+rVV10 with zero-point terms was off by 0.18 eV on average (8%), and missed our mark on the changes between like reactions (0.28 eV off, or about 100% of their mean size). On those molecules ωB97M-V (7%) and CCSD(T) (5%) met our marks. The highest step of one atom's removal didn't predict the measured activation energies of eight whole etches of Si and SiO₂, and missed our mark. Three of those, all by halogens or their atoms, had a stage for which no path to a stable product was found, and the other five were off by 0.8 eV on average (about 80%). These checks, and any counts of repeated searches, are from calculations in our DFT code, another code. The quickest 26 of 28 steps that were searched afresh in both codes had the same sort of outcome, though in one a search found only a part of the path. Their r²SCAN+rVV10 barriers and other energies differed by a mean 0.018 eV (under 2%), and by at most 0.05 eV but for two reaction energies (0.13 and 0.28 eV), whose searches probably found different products. The other 2 weren't compared. RPBE has no dispersion term, so can put a state that dispersion binds, as it does a large adsorbed molecule, far too high. The methods' agreement is therefore also counted without it. A value “on a cluster” is a hybrid's on the slab, corrected to the named method on a cluster that is cut from it, and so isn't independent of that hybrid's."}, {"for": ["HF", "H₂O"], "about": "Plane-wave PAW DFT on slabs in VASP 6.6.1, with no zero-point terms. A learned potential proposed the structures, r²SCAN+rVV10 converged them, and any other method is a single point on those. Where 17 saddles from the same search were set against experiments, mostly for small molecules on silicon and metals, r²SCAN+rVV10's energy from the gas was off by 0.38 eV on average (70% of their mean size), and too low in 16. Against seven measured activation energies of eliminations from silanes, halodisilanes and germanes in the gas, r²SCAN+rVV10 with zero-point terms was off by 0.18 eV on average (8%), and missed our mark on the changes between like reactions (0.28 eV off, or about 100% of their mean size). On those molecules ωB97M-V (7%) and CCSD(T) (5%) met our marks. The highest step of one atom's removal didn't predict the measured activation energies of eight whole etches of Si and SiO₂, and missed our mark. Three of those, all by halogens or their atoms, had a stage for which no path to a stable product was found, and the other five were off by 0.8 eV on average (about 80%). These checks, and any counts of repeated searches, are from calculations in our DFT code, another code. The quickest 26 of 28 steps that were searched afresh in both codes had the same sort of outcome, though in one a search found only a part of the path. Their r²SCAN+rVV10 barriers and other energies differed by a mean 0.018 eV (under 2%), and by at most 0.05 eV but for two reaction energies (0.13 and 0.28 eV), whose searches probably found different products. The other 2 weren't compared. RPBE has no dispersion term, so can put a state that dispersion binds, as it does a large adsorbed molecule, far too high. The methods' agreement is therefore also counted without it."}], "members": [{"member": "HCl", "note": "Its own record lists a doubt. In its adsorbed complex a proton is shared or has passed to a base. It's to the lowest product found. The path's own is -0.29 eV in r²SCAN+rVV10. The lowest product also has Sn85–N148 formed, which its energy includes.", "r²SCAN+rVV10": -1.31, "HSE06-D3(BJ)": -1.24, "rev-vdW-DF2": -1.22, "RPBE": -1.0}, {"member": "HF", "note": "Its own record lists a doubt. The bond may stay as a dative one, so this is an addition across it. It's to the lowest product found, which is at another bond or site than the path. The path's own is -0.97 eV in r²SCAN+rVV10. The lowest product also has Sn85–N148 formed, and N79–Sn85 parted, which its energy includes. ", "r²SCAN+rVV10": -1.24, "HSE06-D3(BJ)": -1.04, "rev-vdW-DF2": -1.11, "RPBE": -1.05}, {"member": "H₂O", "note": "Its own record lists a doubt. It's to the lowest product found. The path's own is -0.44 eV in r²SCAN+rVV10. The lowest product also has Sn85–N148 formed, which its energy includes.", "r²SCAN+rVV10": -0.73, "HSE06-D3(BJ)": -0.57, "rev-vdW-DF2": -0.64, "RPBE": -0.41}], "agreement": {"margin": 0.03, "all methods but RPBE": {"on_each_member's_sign": {"agree": 3, "disagree": 0}, "on_each_pair's_order": {"agree": 3, "disagree": 0}}, "all methods": {"on_each_member's_sign": {"agree": 3, "disagree": 0}, "on_each_pair's_order": {"agree": 2, "disagree": 1}}, "HSE06-D3(BJ) against r²SCAN+rVV10": {"on_each_member's_sign": {"agree": 3, "disagree": 0}, "on_each_pair's_order": {"agree": 3, "disagree": 0}, "mean_difference": 0.143, "mean_absolute_difference_as_percent_of_the_mean_size": 13.1, "mean_absolute_difference_in_changes_between_members_as_percent_of_their_mean_size": 22.4}, "rev-vdW-DF2 against r²SCAN+rVV10": {"on_each_member's_sign": {"agree": 3, "disagree": 0}, "on_each_pair's_order": {"agree": 3, "disagree": 0}, "mean_difference": 0.103, "mean_absolute_difference_as_percent_of_the_mean_size": 9.5, "mean_absolute_difference_in_changes_between_members_as_percent_of_their_mean_size": 6.9}, "RPBE against r²SCAN+rVV10": {"on_each_member's_sign": {"agree": 3, "disagree": 0}, "on_each_pair's_order": {"agree": 2, "disagree": 1}, "mean_difference": 0.273, "mean_absolute_difference_as_percent_of_the_mean_size": 25.0, "mean_absolute_difference_in_changes_between_members_as_percent_of_their_mean_size": 22.4}}}]}